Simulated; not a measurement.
{"formula": "C17H16N2O", "space_group": "P1", "property": "Bader charges", "method": {"name": "r²SCAN+rVV10, with Bader's analysis of the density", "program": "our DFT code", "known_error": "In our tests on over 100 crystals, our DFT code's and VASP's mean charges of an element differed by 0.01 e in the median, and by about 0.3 e at most, in perchlorates, where our DFT code's match a calculation with all the electrons."}, "notes": ["Sites are numbered by element in the order of the structure's list, and are given only where an element's atoms differ by 0.05 e or more.", "A Bader charge is not an oxidation state: in a salt it's usually smaller, and in an alloy it also counts how the atoms share the space.", "Our own script averages the atoms' charges, and gives any maximum of the density on a bond between two like atoms of a non-metal or metalloid to those atoms.", "The remaining notes are on the crystal's structure and ground state.", "In a crystal of molecules, the gap in r²SCAN+rVV10 was typically 35 to 45% narrower than by G₀W₀ in our tests."], "structure": {"cell": {"a": 4.947, "b": 5.539, "c": 11.633, "alpha": 84.39, "beta": 79.86, "gamma": 88.45}, "sites": [["C", "1a", 0, 0, 0], ["C", "1a", 0.014, 0.0221, 0.4619], ["C", "1a", 0.0214, 0.2329, 0.8115], ["C", "1a", 0.1747, 0.1659, 0.0302], ["C", "1a", 0.1951, 0.4002, 0.8426], ["C", "1a", 0.2326, 0.0613, 0.3528], ["C", "1a", 0.2721, 0.3654, 0.9522], ["C", "1a", 0.2968, 0.1649, 0.1404], ["C", "1a", 0.3843, 0.4322, 0.1368], ["C", "1a", 0.4402, 0.8651, 0.3462], ["C", "1a", 0.4586, 0.5141, 0.0057], ["C", "1a", 0.5822, 0.9619, 0.6515], ["C", "1a", 0.6039, 0.176, 0.5772], ["C", "1a", 0.7787, 0.7801, 0.6316], ["C", "1a", 0.8195, 0.2067, 0.4832], ["C", "1a", 0.9241, 0.0352, 0.8896], ["C", "1a", 0.9943, 0.8097, 0.5369], ["H", "1a", 0.0089, 0.9382, 0.2402], ["H", "1a", 0.0237, 0.4539, 0.2325], ["H", "1a", 0.1456, 0.6657, 0.5211], ["H", "1a", 0.2672, 0.5558, 0.7818], ["H", "1a", 0.3444, 0.2282, 0.3571], ["H", "1a", 0.4294, 0.7095, 0.9886], ["H", "1a", 0.483, 0.0489, 0.1319], ["H", "1a", 0.4139, 0.9406, 0.7251], ["H", "1a", 0.4529, 0.3201, 0.5929], ["H", "1a", 0.5557, 0.4521, 0.1831], ["H", "1a", 0.6745, 0.4706, 0.9734], ["H", "1a", 0.7642, 0.6138, 0.6898], ["H", "1a", 0.7895, 0.9073, 0.8639], ["H", "1a", 0.8331, 0.3734, 0.4254], ["H", "1a", 0.9294, 0.8424, 0.0596], ["H", "1a", 0.9616, 0.2543, 0.7257], ["O", "1a", 0.1551, 0.5703, 0.1876], ["N", "1a", 0.1041, 0.0948, 0.2479], ["N", "1a", 0.6032, 0.7118, 0.337]], "relaxed_in": "r²SCAN+rVV10", "starting_structure": "a measured one from the Crystallography Open Database"}, "values": {"mean_charges_e": {"C": 0.11, "H": 0.11, "O": -1.16, "N": -1.19}, "charges_of_unlike_sites_e": {"C1": -0.05, "C2": -0.02, "C3": -0.06, "C4": -0.05, "C5": -0.04, "C6": 0.45, "C7": -0.03, "C8": 0.36, "C9": 0.52, "C10": 0.97, "C11": 0.0, "C12": -0.04, "C13": -0.05, "C14": -0.04, "C15": -0.05, "C16": -0.04, "C17": -0.03, "H1": 0.43, "H2": 0.59, "H3": 0.05, "H4": 0.04, "H5": 0.09, "H6": 0.04, "H7": 0.03, "H8": 0.06, "H9": 0.04, "H10": 0.03, "H11": 0.05, "H12": 0.05, "H13": 0.05, "H14": 0.09, "H15": 0.08, "H16": 0.05, "N1": -1.07, "N2": -1.31}, "mean_basin_volumes_Å3": {"C": 9.9, "H": 6.0, "O": 15.2, "N": 16.4}}, "ground_state": {"method": "r²SCAN+rVV10", "program": "our DFT code", "energy_above_hull_meV_per_atom": 194, "magnetic_order": "none"}, "notes_on_the_results": {"notes": ["The remaining notes are on the crystal's structure and ground state.", "Its volume ends 7% smaller than in the measured structure from which it began. The calculation leaves out thermal and zero-point expansion."]}, "run_times": {"this_property": ["Our DFT code, r²SCAN+rVV10 single point with Bader charges (36 atoms, 144 k-points): 18 s on 16 vCPUs (AMD EPYC)."]}}